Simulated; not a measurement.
{"formula": "VFeNiGa", "space_group": "I-4m2", "property": "altermagnetism and spin splitting", "method": {"name": "r²SCAN", "program": "dft", "known_error": "Its classing of a given order agreed with a second analysis for all 137 antiferromagnets in our tests, so it is as sure as the calculated order and structure."}, "notes": ["The remaining notes are on the crystal's structure and ground state.", "r²SCAN puts the magnetic metals Cr, Fe and Co too low in energy beside many of their compounds, so one that has been made can seem unstable, most of all where that element is among its competing phases.", "r²SCAN can give a metal moments that are too large, or that the real one lacks, and can choose the wrong order."], "caution": "The crystal's structure or ground state is in some doubt; see the notes after the results.", "structure": {"cell": {"a": 4.062, "c": 5.824}, "sites": [["V", "2a", 0, 0, 0], ["Fe", "2c", 0, 0.5, 0.25], ["Ni", "2d", 0, 0.5, 0.75], ["Ga", "2b", 0, 0, 0.5]], "relaxed_in": "r²SCAN", "starting_structure": "a calculated one from the Alexandria database"}, "values": {"is_altermagnet": false, "largest_spin_moment_within_a_sphere_μB": 2.1}, "ground_state": {"method": "r²SCAN", "program": "dft", "energy_above_hull_meV_per_atom": 38, "magnetic_order": "antiferromagnetic"}, "notes_on_the_results": {"notes": ["In the calculated order, spins are parallel out to 4.06 Å, and opposed in all of the Fe–Fe pairs at 4.09 Å and in none at 5.74 Å. The real crystal's pattern can be another.", "It isn't an altermagnet, since a translation takes one spin's atoms to the other's, which makes the two spins' bands the same at every k-point. None of the orders that were searched is one.", "The remaining notes are on the crystal's structure and ground state.", "The crystal's relaxation moved far from the starting structure.", "The crystal's structure is within 0.1 Å of space group F-43m."]}}